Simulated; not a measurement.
{"material": "amorphous Zr₂Al₂O₇", "defect": "P in place of O", "method": "These results are calculated by density functional theory, in the hybrid HSE06 unless a key names another functional. The film is modelled by 6 periodic cells, with no surface, which were chosen from 8 for a low energy and a wide gap. First the learned potential PET-MAD-S 1.6 quenched them from the melt at about 60 K/ps, with springs to keep hot anions from pairing. r²SCAN then aged each by keeping whichever of over 100 local disturbances lowered it, and r²SCAN+rVV10 relaxed it to zero stress. Plain r²SCAN then relaxed its atoms once more. Each site is a random O atom of a cell. The film only relaxes about the defect, and isn't melted or annealed with it, so an impurity that was there during growth may be bonded otherwise. Our plane-wave PAW DFT code relaxed each charge at fixed volume and spin, first in r²SCAN (500 eV) from distorted starts and from the neighbouring charges' structures, and then in HSE06 (450 eV) from the best of those, at Γ. Spin–orbit coupling and zero-point motion are left out. Charged cells have Kumagai and Oba's correction, and vertical levels that of Gake et al., both in our own code, with the film's dielectric constants from perturbation theory in r²SCAN, at Γ in one to three of its cells.", "known_error": "In our tests, mostly on vacancies, H and main-group guests in oxides and nitrides, a site's thermodynamic level in HSE06 moved by 0.05 eV in VASP at the same structures (root mean square), by 0.2 in a cell four times as large, and by 0.2 with 60% more starts, which moved a mean of six sites by 0.1. Most hardly moved, and a few by 1 eV or more. Those starts moved HSE06's vertical levels by 0.4 eV, and formation energies in both HSE06 and r²SCAN by 0.2, apart from two sites in Si₃N₄. Where we compared them, HSE06's gaps of such cells lay from about 1.5 eV under measured ones (SiO₂ and AlN) to about 1 over (Nb₂O₅), so whether a level near an edge is in a real film's gap isn't settled.", "check_against_measurements": "In HSE06, eleven vertical levels in amorphous oxides were 0.9 eV from measured absorption, photoemission and detrapping energies (root mean square), which misses our bar of 0.6, though an absorption also has the attraction that these leave out. The error in a change was 1.2 eV, against 2.1 for predicting none. HSE06's thermodynamic levels in two silicate glasses failed against redox potentials in melts: under 80% of pairs were in order, and changes were worse than predicting none. A melt compensates each charge and these cells don't, and the errors follow the defect's charge, by about 1 eV for each unit.", "definitions": "A level is the Fermi level at which two relaxed charges are equal in energy, whatever barrier lies between them. A vertical level keeps the atoms of its first charge, and has no attraction between electron and hole. Each method's edges are its own highest filled and lowest empty levels of the same cell with nothing added. They can be tail states, and they and the film's own traps can lie on the miscoordinated atoms that a fast quench leaves. U is the level at which a charge gains an electron less that at which it loses one. It is given only at sites where every carrier is on or beside the defect, so its mean needn't be the difference of the mean levels. A carrier counts as spread if under about half of it lies in a sphere of 15 atoms' volume. So small a cell can't hold a shallow, hydrogen-like state. A state with no unpaired electron is spin-restricted. Each method has its own state of each charge, which is the lowest that it found, except that one with a spread carrier has to be 0.7 eV lower to count, and one with a carrier trapped elsewhere 0.5 eV. Charges that weren't tried can be lower, as the film itself can trap further carriers. A bond is any contact within 0.45 Å of the covalent radii's sum that no third atom bridges at over 80°. Formation energies have the Fermi level at the method's own valence edge, and exchange atoms with black P and O₂ molecules. They leave out what the glass itself gained, where undoing the defect shows a gain.", "charges_tried": ["+1", "0", "−1"], "sites": 6, "levels": [{"charges": "+1/0", "above_valence_edge_in_hse06_ev": {"mean": 3.96, "standard_deviation": 0.5, "sites": 6}, "below_conduction_edge_in_hse06_ev": {"mean": 1.32, "standard_deviation": 0.47, "sites": 6}, "above_valence_edge_by_site_in_hse06_ev": [3.93, 4.65, 4.31, 3.95, 3.23, 3.66], "above_valence_edge_in_r2scan_ev": {"mean": 3.02, "standard_deviation": 0.51, "sites": 6}}, {"charges": "0/−1", "above_valence_edge_in_hse06_ev": {"mean": 2.89, "standard_deviation": 0.33, "sites": 6}, "below_conduction_edge_in_hse06_ev": {"mean": 2.38, "standard_deviation": 0.32, "sites": 6}, "above_valence_edge_by_site_in_hse06_ev": [2.64, 3.39, 3.02, 2.68, 2.53, 3.1], "above_valence_edge_in_r2scan_ev": {"mean": 2.12, "standard_deviation": 0.36, "sites": 6}}, {"charges": "+1/−1", "above_valence_edge_in_hse06_ev": {"mean": 3.42, "standard_deviation": 0.39, "sites": 6}, "below_conduction_edge_in_hse06_ev": {"mean": 1.85, "standard_deviation": 0.36, "sites": 6}, "above_valence_edge_by_site_in_hse06_ev": [3.29, 4.02, 3.67, 3.31, 2.88, 3.38], "above_valence_edge_in_r2scan_ev": {"mean": 2.57, "standard_deviation": 0.39, "sites": 6}}], "vertical_levels": [{"from_charge": "+1", "to_charge": "0", "above_valence_edge_in_hse06_ev": {"mean": 5.01, "standard_deviation": 0.11, "sites": 2}, "below_conduction_edge_in_hse06_ev": {"mean": 0.34, "standard_deviation": 0.37, "sites": 2}, "above_valence_edge_by_site_in_hse06_ev": [4.93, null, null, 5.09, null, null], "notes_on_hse06": ["At 4 of the 6 sites there is no value, as a carrier lay away from the defect, the orbital nearest the gap wasn't the defect's, the changed state wasn't found on it, or a calculation failed. The mean leaves such sites out."]}, {"from_charge": "0", "to_charge": "+1", "above_valence_edge_in_hse06_ev": {"mean": 1.74, "standard_deviation": 0.77, "sites": 6}, "below_conduction_edge_in_hse06_ev": {"mean": 3.53, "standard_deviation": 0.61, "sites": 6}, "above_valence_edge_by_site_in_hse06_ev": [2.89, 2.12, 1.9, 1.49, 0.59, 1.48]}, {"from_charge": "0", "to_charge": "−1", "above_valence_edge_in_hse06_ev": {"mean": 4.44, "standard_deviation": 0.52, "sites": 6}, "below_conduction_edge_in_hse06_ev": {"mean": 0.83, "standard_deviation": 0.33, "sites": 6}, "above_valence_edge_by_site_in_hse06_ev": [5.07, 4.87, 4.41, 4.18, 3.6, 4.54]}, {"from_charge": "−1", "to_charge": "0", "above_valence_edge_in_hse06_ev": {"mean": 1.74, "standard_deviation": 0.28, "sites": 6}, "below_conduction_edge_in_hse06_ev": {"mean": 3.54, "standard_deviation": 0.35, "sites": 6}, "above_valence_edge_by_site_in_hse06_ev": [1.41, 1.94, 2.02, 1.55, 1.5, 2.0]}], "u_by_charge_in_hse06_ev": {"0": {"mean": -1.06, "standard_deviation": 0.34, "sites": 6}}, "states_in_hse06": [{"charge": "+1", "sites_by_where_its_carriers_lie": {"on or beside the defect": 6}, "sites_where_it_is_the_lowest_of_the_charges_tried_somewhere_in_the_gap": 6, "sites_by_unpaired_electrons": {"0": 6}, "sites_with_a_new_bond_between_anions": {"O–P": 6}, "bonds_of_the_added_P": {"Zr": {"mean_number": 2.5, "mean_length_angstrom": 2.69}, "O": {"mean_number": 1.0, "mean_length_angstrom": 1.71}, "Al": {"mean_number": 0.7, "mean_length_angstrom": 2.32}}, "formation_energy_in_r2scan_ev": {"mean": 4.36, "standard_deviation": 1.31, "sites": 6}}, {"charge": "0", "sites_by_where_its_carriers_lie": {"on or beside the defect": 6}, "sites_where_it_is_the_lowest_of_the_charges_tried_somewhere_in_the_gap": 0, "sites_by_unpaired_electrons": {"1": 6}, "sites_by_element_with_most_spin": {"P": 5, "Zr": 1}, "sites_with_a_new_bond_between_anions": {"O–P": 1}, "spin_on_the_added_P_where_the_state_has_unpaired_electrons": {"mean": 0.53, "standard_deviation": 0.18, "sites": 6}, "bonds_of_the_added_P": {"Zr": {"mean_number": 2.7, "mean_length_angstrom": 2.69}, "Al": {"mean_number": 1.0, "mean_length_angstrom": 2.39}, "O": {"mean_number": 0.2, "mean_length_angstrom": 1.73}}, "formation_energy_in_r2scan_ev": {"mean": 7.38, "standard_deviation": 0.95, "sites": 6}}, {"charge": "−1", "sites_where_it_is_the_lowest_of_the_charges_tried_somewhere_in_the_gap": 6, "sites_by_unpaired_electrons": {"0": 6}, "bonds_of_the_added_P": {"Zr": {"mean_number": 3.0, "mean_length_angstrom": 2.65}, "Al": {"mean_number": 1.3, "mean_length_angstrom": 2.31}}, "formation_energy_in_r2scan_ev": {"mean": 9.5, "standard_deviation": 0.75, "sites": 6}}], "film": {"cells": 6, "atoms_in_a_cell": {"Al": 20, "O": 70, "Zr": 20}, "atoms_of_all_its_cells_by_number_of_bonds_in_r2scan": {"Al": {"4": 47, "5": 56, "6": 17}, "O": {"2": 7, "3": 295, "4": 111, "5": 7}, "Zr": {"5": 6, "6": 38, "7": 58, "8": 18}}, "density_in_r2scan_rvv10_g_per_cm3": 4.6, "static_dielectric_constant_in_r2scan": 15.85, "electronic_dielectric_constant_in_r2scan": 3.96, "gap_in_hse06_ev": 5.27, "gap_in_r2scan_ev": 4.08, "cells_found_to_trap_one_hole_stably_with_nothing_added_in_hse06": "6 of 6", "level_of_that_hole_above_valence_edge_in_hse06_ev": {"mean": 0.92, "standard_deviation": 0.11, "sites": 6}, "cells_found_to_trap_one_electron_stably_with_nothing_added_in_hse06": "6 of 6", "level_of_that_electron_above_valence_edge_in_hse06_ev": {"mean": 4.69, "standard_deviation": 0.18, "sites": 6}}, "run_times": ["a batch of r²SCAN relaxations in our DFT code, 127 runs (110 atoms): 10 to 595 s each on 16 vCPUs (AMD EPYC, Intel Xeon).", "a batch of HSE06 relaxations in our DFT code, 36 runs (2 to 110 atoms): 22 to 320 s each on 16 vCPUs (AMD EPYC).", "a batch of HSE06 single points in our DFT code, 6 runs (110 atoms): 136 to 221 s each on 16 vCPUs (AMD EPYC)."]}